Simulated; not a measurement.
{"formula": "CoRh4Ir4", "space_group": "I4/mmm", "property": "Mössbauer parameters", "of": {"nucleus": "193Ir"}, "method": {"name": "r²SCAN", "program": "dft", "known_error": "These runs use the DFT code's usual PAW data, as the ground state did."}, "notes": ["The hyperfine field rests on the calculated magnetic order, leaves out its orbital and dipolar parts, which can be as large, and isn't given as a value. It has hardly been tested at this nucleus, and may be several times off.", "Spin–orbit coupling is left out, which can move the gradients at and beside Ir. In our tests it moved some heavy elements' by next to nothing, and Bi's in Bi₂Se₃ by over half.", "The gradients are those of the magnetic state, whose order, uneven filling of the orbitals or slight distortion can give a site a gradient or an asymmetry that the structure's symmetry forbids.", "The remaining notes are on the crystal's structure and ground state.", "r²SCAN puts the magnetic metals Cr, Fe and Co too low in energy beside many of their compounds, so one that has been made can seem unstable, most of all where that element is among its competing phases.", "r²SCAN can give a metal moments that are too large, or that the real one lacks, and can choose the wrong order."], "values": {"sites": {"Ir": {"isomer_shift_mm_per_s": 0.61, "quadrupole_splitting_mm_per_s": -0.82, "Vzz_1e21_V_per_m2": -5.25, "asymmetry": 0.27, "Vzz_axis": "at right angles to c", "contact_hyperfine_field_T": null}}}, "structure": {"cell": {"a": 8.054, "c": 3.791}, "sites": [["Co", "2a", 0, 0, 0], ["Rh", "8i", 0.3291, 0, 0], ["Ir", "8h", 0.3346, 0.3346, 0]], "relaxed_in": "r²SCAN", "starting_structure": "a calculated one from the Alexandria database"}, "ground_state": {"method": "r²SCAN", "program": "dft", "energy_above_hull_meV_per_atom": 24, "magnetic_order": "antiferromagnetic"}, "notes_on_the_results": {"notes": ["The parameters are for atoms at rest. Velocities are for the γ ray of 73 keV. The splitting has the sign of eQVzz, for the ground level's tabulated quadrupole moment Q of +751 mb (Stone, IAEA, INDC(NDS)-0833, 2021).", "At Ir the calculation gives a contact hyperfine field of size 9.1 T.", "By Löwdin's projections in the DFT code, Ir's d orbitals hold 7.84 electrons, and dxy + dx²−y² − (dxz + dyz)/2 − dz² is 0.00, with z along the axis of Vzz. These counts move charge from anions to cations, so they compare only between sites with like neighbours, and to about 0.03 electron. A positive imbalance makes Vzz more positive, but uneven p orbitals, which aren't counted, often outweigh it.", "The isomer shift is against Ir metal, from the density at the nucleus by a straight line that is fitted to the measured shifts of 7 sites. So few sites make the known error itself unsure, and five of them are complex ions, which we calculated in salts of our own choice."]}, "run_times": {"this_property": ["r²SCAN single point with electric field gradients (18 atoms, 792 k-points, spin-polarised): 3.2 min on 16 vCPUs (Intel Xeon).", "r²SCAN single point with electric field gradients on a coarser k-mesh as a check (18 atoms, 350 k-points, spin-polarised): 2.0 min on 4 vCPUs (Intel Xeon).", "r²SCAN single point (18 atoms, 350 k-points, spin-polarised): 79 s on 16 vCPUs (AMD EPYC).", "Together these used 80 vCPU-minutes."]}}